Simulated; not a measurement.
{"formula": "LaTiO3", "space_group": "Pnma", "property": "lattice thermal conductivity", "of": {"temperature_K": 300}, "method": {"name": "the phonons' Boltzmann equation with three-phonon, four-phonon and isotope scattering but none by spins, and wave-like tunnelling between branches, on forces from r²SCAN+U", "program": "The DFT code, phono3py 4.13 and FourPhonon 1.3, with our own scripts for the force constants", "known_error": "Our test against measurement left out runs that failed such a check."}, "notes": ["The forces are those of its antiferromagnetic order at 0 K. Heat that the spins carry is left out, and so is their scattering of phonons. In our test at 300 K, MnF₂, MnO and MnTe, and NiO and Fe₂O₃ with a U, came out at 0.7 to 1.4 times their measured conductivities, but Cr₂O₃ at 3.4 times.", "Wavevectors q are in the reciprocal axes of the conventional cell.", "The remaining notes are on the crystal's structure and ground state.", "r²SCAN+U can choose the wrong magnetic order, or give one to a crystal that really has none.", "A U can give moments to a compound with one d electron that really has none, as it does the metal SrVO₃, and VO₂, whose ions really pair."], "caution": "Some of these results are doubtful; see the notes after them.", "structure": {"cell": {"a": 5.639, "b": 7.962, "c": 5.62}, "sites": [["La", "4c", 0.052, 0.25, 0.492], ["Ti", "4a", 0, 0, 0], ["O", "4c", 0.4903, 0.25, 0.5851], ["O", "8d", 0.2001, 0.5425, 0.7094]], "relaxed_in": "r²SCAN+U (U = 1.4 eV on Ti)", "starting_structure": "a measured one from the Crystallography Open Database"}, "values": {"conductivity_W_per_m_K": null}, "ground_state": {"method": "r²SCAN+U", "program": "dft", "energy_above_hull_meV_per_atom": 0, "magnetic_order": "antiferromagnetic"}, "notes_on_the_results": {"notes": ["The conductivity isn't settled, since the fitted force constants miss the cubic forces by 27.2%, where the limit is 25%. That is a failure of the fit, which in a magnet or a metal can come of the electrons changing their state as the atoms move.", "The solution itself came to 5.03 W/(m K), as a mean over directions. That and the figures below may be far off, and count as no values. The force constants were fitted to the forces in 70 randomly displaced supercells, with Born charges found by perturbation theory with PBEsol+U, on the crystal as relaxed in that.", "By direction, the solution came to 3.96 W/(m K) along a, 5.39 along b and 5.75 along c.", "The heat capacity is 2.68 MJ/(m³ K). In displacements as large as classical thermal motion's, the cubic forces are 15% of the harmonic ones. The strongest bonds set that figure, which says little of a loosely held atom. Over all the modes, most of which carry little heat, the phonons' widths are on average 2.4% of their frequencies. Four-phonon collisions make 3% of the scattering of those that carry the heat.", "Half of the heat is carried by phonons below 60 cm⁻¹, and nine tenths below 260, in a spectrum that reaches 650. Half is carried by free paths of over 37 nm, in modes that hold 0.63% of the heat capacity. Half is carried by phonons that are faster than 2.9 km/s, and half by those that live longer than 11 ps. These medians follow whichever modes still carry the heat, so more scattering can raise them.", "By frequency, in steps of 50 cm⁻¹ from zero, the shares of the heat are 37, 41, 5, 2, 4, 3, 2 and 2%, with 4% above 400. By branch, counted from the lowest at each wavevector, the first 6 carry 23, 27, 24, 2, 2 and 1%, and the other 54 together 21%.", "These are the 8 modes with the largest shares of the heat on this mesh of 315 wavevectors, each with its number of equivalent wavevectors, its frequency, speed and lifetime, and their joint share: branch 3 at q = (0, 0, 1/9), ×2, 44 cm⁻¹, 6.5 km/s, 43 ps, 5.9%; branch 3 at q = (0, 1/5, 0), ×2, 50 cm⁻¹, 5.7 km/s, 23 ps, 3.4%; branch 3 at q = (0, 1/5, 1/9), ×4, 69 cm⁻¹, 5.8 km/s, 13 ps, 3.3%; branch 2 at q = (0, 1/5, 0), ×2, 31 cm⁻¹, 3.6 km/s, 50 ps, 3.1%; branch 2 at q = (0, 0, 1/9), ×2, 25 cm⁻¹, 3.7 km/s, 67 ps, 3.0%; branch 3 at q = (1/7, 0, 1/9), ×4, 65 cm⁻¹, 5.5 km/s, 12 ps, 2.5%; branch 2 at q = (1/7, 1/5, 1/9), ×8, 43 cm⁻¹, 2.9 km/s, 22 ps, 2.3%; branch 3 at q = (1/7, 1/5, 0), ×4, 70 cm⁻¹, 5.0 km/s, 12 ps, 2.3%. The modes nearest Γ also stand for the longer waves that the mesh misses, so their shares, and those of the lowest frequencies, depend on the mesh.", "It would be 3% higher without four-phonon scattering, the same with one isotope of each element, and 1% lower by relaxation times, which treat every collision as resisting the flow. Tunnelling between modes gives 10% of it, or 0.51 W/(m K), which is left out of the shares of the heat above. Tunnelling isn't calculated again for any figure in grains, with one isotope or without four-phonon scattering. Our own correction for the longest sound waves, which phono3py's mesh samples poorly, gives 15% of the conductivity. In grains of 100 nm, whose walls scatter every phonon, it is 3.52 W/(m K), or 70% as much.", "A separate calculation of its harmonic spectrum, by frozen waves, found no imaginary mode at its own wavevectors.", "The remaining notes are on the crystal's structure and ground state.", "The lowest calculated mixture of competing phases rests on the fitted energy of Ti, with which that metal's compounds are usually off by 0.1 eV for each of its atoms, and seldom by over 0.3. Alloys and other metal-rich compounds of Ti are left out in r²SCAN+U, and one of them might lower the mixture."]}, "run_times": {"this_property": ["Drawing of randomly displaced supercells: 2 s on 4 vCPUs (AMD EPYC).", "r²SCAN+U single point, 71 runs (spin-polarised): from 58 s (60 atoms, 2×2×2 k-mesh) to 13 min (100 atoms, 12 k-points) on 16 vCPUs, summing to 5.9 h.", "r²SCAN+U single point, 3 runs (100 atoms, spin-polarised): from 19 min (2×2×2 k-mesh) to 22 min (6 k-points) on 32 vCPUs, summing to 62 min.", "r²SCAN+U single point, with its SCF unconverged, 2 runs (100 atoms, spin-polarised): 11 min (6 k-points) and 19 min (2×2×2 k-mesh) on 16 vCPUs (AMD EPYC).", "PBEsol+U single point, 4 runs (20 atoms, spin-polarised): from 6 s (24 k-points, light settings) to 15 s (36 k-points) on 4 vCPUs (AMD EPYC), summing to 42 s.", "PBEsol+U single point (20 atoms, 150 k-points, spin-polarised): 14 s on 16 vCPUs (AMD EPYC).", "PBEsol+U search for the lowest filling of the orbitals, 2 runs (20 atoms, 18 k-points, spin-polarised, light settings): 6 to 27 s each on 4 vCPUs (AMD EPYC).", "PBEsol+U relaxation (20 atoms, 36 k-points, spin-polarised, 10 steps): 47 s on 16 vCPUs (AMD EPYC).", "PBEsol+U single point with band energies, 3 runs (20 atoms, 150 k-points, spin-polarised): from 12 s (bands at 10 k-points) to 26 s (bands at 38 k-points) on 16 vCPUs (AMD EPYC), summing to 57 s.", "PBEsol+U DFPT permittivity and Born charges with their ground state (20 atoms, 72 k-points, 288-point k-mesh for the field's response in a reduced basis, spin-polarised): 9.1 min on 16 vCPUs (AMD EPYC).", "phono3py and FourPhonon, phonon Boltzmann transport with three-phonon scattering and randomly sampled four-phonon processes, after a fit of force constants to given forces (20 atoms, 315 three-phonon q-points): 2.5 min on 16 vCPUs (AMD EPYC).", "Together these used 139 vCPU-hours."]}}